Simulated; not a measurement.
{"material": "amorphous Zr₇₂Hf₁₆Si₁₂ oxide", "family": "amorphous high-κ oxides", "design": {"base": "Zr", "second": "Si", "second_percent": 12, "third": "Hf", "third_percent": 16, "fourth": null, "fourth_percent": 0, "nitrogen": 0}, "nominal_atomic_percent": {"Hf": 5.33, "O": 66.67, "Si": 4.0, "Zr": 24.0}, "method": "One cell of this glass, which learned potentials quenched from the melt and DFT then relaxed. One cell's values scatter about the glass's. Springs kept the hot anions from pairing. So fast a quench leaves more disorder than a real glass has, and the composition may really crystallise or unmix. VASP then calculated the cells in r²SCAN+rVV10 at one k-point, without spin. A cell counts as relaxed if no force is over 0.15 eV/Å. A learned potential proposes how the ions follow a strain or a field, and directions in which it slides are pinned. That can leave one cell's modulus a fifth too high. The moduli are Voigt's averages, an upper bound. Neighbours are counted within 1.32 times the cation's usual distance to its three nearest anions, and their means are over the cations. The mean bond length averages each kind of bond's median. The formation energy is from the elements' crystals and molecules, whose runs had their own cutoff and k-meshes, with no correction. The electrons' responses are plain r²SCAN's. The spectrum is of independent electrons on a finer mesh, with the empty bands raised by HSE06's shift. Tauc's line is fitted where α is 30,000 to 200,000 per cm, and no gap is given where it ends well below the cells' lowest transitions. The index is at 633 nm, from ε∞ in a finite field, with that spectrum's dispersion.", "check_against_measurements": {"summary": "Against measurements on dense films and bulk glasses of oxides and oxynitrides, this method's mean error, and its root-mean-square error in a change, were: density 1% low and 5% (45 cases); Young's modulus 18% low and 21% (29 cases); index 1% high and 3% (34 cases); dielectric constant κ 3% low and 37% (76 cases); Tauc gap 13% low and 23% (31 cases, and 1 with no value). Over amorphous materials of all sorts, they were 1% high and 2% for 50 bond lengths, and 1% high and 13% for 53 coordination numbers. No formation energy or thermal conductivity was compared.", "properties": {"density": {"bar": "met", "least_change_taken_as_resolved": "12%"}, "Young's modulus": {"bar": "missed, with an error in a change of 21% (23% among films), against a bar of 11% and 64% for predicting no change", "least_change_taken_as_resolved": "26%"}, "refractive index": {"bar": "missed, with an error in a change of 4.1% among films, against a bar of 3.5% and 19% for predicting no change", "least_change_taken_as_resolved": "7%"}, "dielectric constant κ": {"bar": "missed, with an error in a change of 37% (45% among films), against a bar of 15% and 90% for predicting no change", "least_change_taken_as_resolved": "57%"}, "Tauc gap": {"bar": "missed, with an error in a change of 23%, against a bar of 9% and 39% for predicting no change", "least_change_taken_as_resolved": "26%"}, "mean bond length": {"bar": "missed, with an error in a change of 2.7% among films, against a bar of 2% and 22% for predicting no change", "least_change_taken_as_resolved": "4%"}, "mean coordination number": {"bar": "missed, with an error in a change of 13% (15% among films), against a bar of 10% and 69% for predicting no change", "least_change_taken_as_resolved": "17%"}}}, "known_limit": "In the comparison with measurements, five of nine films with much La or Zr had a calculated κ of 1.6 to 1.8 times the measured one, though two of LaLuO₃ had a third too little. So a rise in κ that comes from adding either may not be real.", "atoms_in_the_cell": {"Hf": 6, "O": 68, "Si": 4, "Zr": 24}, "density_g_per_cm3": 5.962, "youngs_modulus_gpa": 134.895, "mean_coordination": 6.176, "mean_bond_length_angstrom": 2.083, "formation_energy_ev_per_atom": -3.612, "static_dielectric_constant": 21.338, "refractive_index": 2.119, "tauc_gap_ev": 5.251, "bulk_modulus_gpa": 122.106, "shear_modulus_gpa": 51.257, "electronic_dielectric_constant": 4.348, "hse06_gap_between_levels_at_gamma_ev": 5.165, "failures": [], "structure_from_the_learned_potential": {"cubic_cell_side_angstrom": 10.767, "positions_angstrom": {"Hf": [[9.287, 6.012, 4.46], [8.512, 9.528, 3.814], [1.257, 1.59, 0.114], [3.917, 5.576, 4.319], [1.481, 8.773, 9.053], [10.289, 9.715, 0.906]], "O": [[10.226, 1.035, 1.163], [3.401, 8.404, 2.391], [1.662, 8.664, 5.0], [2.856, 8.001, 7.701], [9.834, 0.968, 7.924], [3.351, 9.138, 10.364], [10.5, 4.044, 7.891], [10.049, 3.265, 2.614], [5.013, 0.042, 1.017], [0.191, 4.854, 4.328], [7.869, 8.227, 7.197], [5.36, 7.147, 8.203], [6.575, 10.231, 3.092], [7.709, 5.631, 7.991], [7.482, 3.279, 2.688], [4.567, 2.933, 6.482], [2.331, 0.038, 1.457], [0.96, 8.457, 1.682], [0.354, 5.681, 1.205], [1.611, 2.071, 8.752], [7.396, 1.25, 1.289], [5.187, 4.236, 0.978], [3.24, 1.167, 10.239], [2.506, 4.286, 0.298], [5.489, 4.172, 4.044], [1.571, 6.961, 9.977], [3.86, 10.039, 4.315], [2.559, 5.892, 5.864], [4.337, 4.107, 9.133], [3.139, 0.777, 6.724], [4.082, 6.3, 10.645], [5.105, 5.461, 6.278], [8.535, 9.177, 1.805], [5.893, 8.361, 1.298], [8.302, 2.186, 9.666], [1.304, 9.955, 7.183], [1.683, 0.853, 4.382], [4.511, 7.706, 5.274], [10.315, 1.989, 5.496], [8.654, 10.389, 10.154], [0.769, 10.395, 10.105], [8.295, 6.065, 2.601], [5.302, 9.67, 6.98], [5.295, 6.487, 3.085], [7.517, 0.274, 7.832], [7.429, 7.097, 10.326], [10.708, 3.212, 10.586], [9.776, 5.721, 9.583], [9.751, 7.906, 4.215], [10.666, 10.189, 3.058], [2.587, 5.906, 2.719], [10.288, 6.424, 6.25], [4.526, 1.723, 3.346], [5.244, 1.08, 8.582], [8.63, 0.876, 3.861], [9.823, 8.03, 10.593], [10.555, 8.19, 8.111], [7.034, 8.269, 4.559], [2.77, 3.834, 4.035], [1.87, 2.94, 6.294], [2.046, 5.04, 8.16], [7.541, 5.564, 5.327], [1.535, 2.359, 2.052], [7.971, 3.068, 7.008], [6.723, 1.863, 5.189], [9.374, 10.037, 5.708], [8.163, 4.531, 0.341], [6.156, 9.594, 9.549]], "Si": [[5.981, 10.489, 8.174], [3.57, 10.604, 0.388], [4.069, 4.628, 10.666], [8.637, 0.742, 8.999]], "Zr": [[1.25, 4.256, 2.552], [5.227, 8.61, 3.378], [3.692, 2.22, 8.271], [8.667, 4.076, 8.718], [6.477, 4.955, 2.351], [6.43, 7.228, 6.263], [0.92, 4.737, 6.318], [0.85, 4.87, 9.764], [2.327, 7.136, 1.151], [5.51, 7.713, 10.164], [6.926, 10.124, 0.793], [6.354, 3.801, 5.922], [8.533, 1.234, 6.006], [0.936, 1.263, 7.006], [2.015, 9.705, 3.222], [3.321, 9.447, 6.206], [3.664, 6.114, 7.617], [3.356, 2.049, 4.871], [8.742, 7.349, 8.7], [9.188, 6.361, 0.782], [10.698, 8.514, 6.075], [8.822, 2.722, 1.054], [10.687, 1.454, 3.416], [6.438, 1.545, 3.161]]}}, "structure_relaxed_by_dft": {"cubic_cell_side_angstrom": 10.75, "positions_angstrom": {"Hf": [[9.276, 6.004, 4.451], [8.498, 9.512, 3.807], [1.263, 1.591, 0.122], [3.911, 5.564, 4.31], [1.471, 8.752, 9.037], [10.282, 9.705, 0.906]], "O": [[10.214, 1.034, 1.161], [3.388, 8.381, 2.394], [1.655, 8.647, 4.992], [2.853, 7.985, 7.693], [9.823, 0.956, 7.913], [3.361, 9.111, 10.357], [10.473, 4.03, 7.871], [10.028, 3.26, 2.619], [5.014, 0.045, 1.037], [0.193, 4.857, 4.307], [7.875, 8.236, 7.171], [5.348, 7.137, 8.202], [6.574, 10.209, 3.089], [7.689, 5.656, 7.963], [7.463, 3.275, 2.68], [4.553, 2.929, 6.456], [2.321, 0.029, 1.452], [0.944, 8.437, 1.697], [0.366, 5.683, 1.199], [1.592, 2.08, 8.756], [7.404, 1.232, 1.281], [5.187, 4.205, 0.974], [3.237, 1.158, 10.217], [2.5, 4.252, 0.288], [5.467, 4.167, 4.025], [1.58, 6.94, 9.954], [3.855, 10.023, 4.31], [2.557, 5.879, 5.851], [4.325, 4.123, 9.106], [3.13, 0.767, 6.729], [4.074, 6.28, 10.658], [5.104, 5.447, 6.276], [8.53, 9.139, 1.799], [5.876, 8.351, 1.304], [8.285, 2.19, 9.648], [1.299, 9.931, 7.182], [1.671, 0.844, 4.39], [4.504, 7.68, 5.274], [10.304, 2.009, 5.494], [8.645, 10.365, 10.131], [0.779, 10.373, 10.09], [8.296, 6.061, 2.594], [5.286, 9.656, 6.976], [5.291, 6.478, 3.081], [7.502, 0.285, 7.812], [7.422, 7.115, 10.324], [10.678, 3.21, 10.586], [9.762, 5.719, 9.564], [9.738, 7.898, 4.212], [10.64, 10.172, 3.056], [2.6, 5.881, 2.706], [10.267, 6.401, 6.239], [4.511, 1.721, 3.332], [5.238, 1.107, 8.556], [8.61, 0.883, 3.848], [9.839, 8.033, 10.551], [10.544, 8.161, 8.087], [7.027, 8.25, 4.556], [2.742, 3.821, 4.052], [1.895, 2.926, 6.33], [2.034, 5.025, 8.137], [7.529, 5.542, 5.295], [1.538, 2.351, 2.059], [7.951, 3.069, 6.995], [6.707, 1.852, 5.175], [9.356, 10.034, 5.692], [8.146, 4.544, 0.342], [6.142, 9.593, 9.534]], "Si": [[5.964, 10.49, 8.162], [3.574, 10.588, 0.393], [4.065, 4.608, 10.653], [8.624, 0.744, 8.981]], "Zr": [[1.252, 4.249, 2.547], [5.217, 8.595, 3.373], [3.67, 2.232, 8.244], [8.641, 4.082, 8.696], [6.476, 4.963, 2.338], [6.435, 7.206, 6.264], [0.922, 4.716, 6.298], [0.844, 4.847, 9.736], [2.313, 7.121, 1.15], [5.481, 7.705, 10.153], [6.928, 10.093, 0.788], [6.339, 3.796, 5.892], [8.514, 1.242, 5.993], [0.928, 1.257, 7.002], [2.004, 9.684, 3.222], [3.32, 9.427, 6.199], [3.657, 6.098, 7.606], [3.353, 2.038, 4.865], [8.731, 7.358, 8.688], [9.181, 6.376, 0.778], [10.671, 8.503, 6.061], [8.81, 2.727, 1.051], [10.663, 1.453, 3.417], [6.423, 1.538, 3.139]]}}, "run_times": ["melt and quench on the learned potential PET-MAD-S 1.6 (with VASP's single points, to correct its pressure), 6 runs (99 to 102 atoms): 5,384 to 5,992 s each on 4 vCPUs (AMD EPYC).", "r²SCAN+rVV10 relaxation in VASP, 6 runs (99 to 102 atoms): 344 to 964 s each on 16 vCPUs (AMD EPYC, Intel Xeon).", "r²SCAN response to a field in VASP, 4 runs (99 to 102 atoms): 874 to 1,886 s each on 16 vCPUs (AMD EPYC, Intel Xeon).", "r²SCAN+rVV10 force constants in VASP, 4 runs (99 to 102 atoms): 529 to 761 s each on 16 vCPUs (AMD EPYC, Intel Xeon).", "r²SCAN+rVV10 elastic constants in VASP, 6 runs (99 to 102 atoms): 778 to 1,327 s each on 16 vCPUs (AMD EPYC).", "HSE06 levels in VASP, 4 runs (99 to 102 atoms): 212 to 363 s each on 16 vCPUs (AMD EPYC).", "r²SCAN optical spectrum in VASP, 4 runs (99 to 102 atoms): 678 to 920 s each on 16 vCPUs (AMD EPYC, Intel Xeon)."]}